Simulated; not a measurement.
{"fragment": "Ni(PF3)4", "formula": "NiP4F12", "covered_by": "N(CH3)2*, 4 in the cell, or 2.6 a nm²", "face": "NiSi(111)", "about": "Part of a network of reactions for the thermal atomic layer deposition of NiSi on itself. The slab was cut from the crystal at rev-vdW-DF2's lattice (a = 5.156, b = 3.364, c = 5.600 Å), and is 8.2 Å thick, with its lowest 57% of atoms held and Ni and Si outermost. In rev-vdW-DF2 it had the lowest surface energy, by only 1 to 3%, of 39 endings of 9 low-index faces that aren't polar, each in its smallest cell, at chemical potentials midway between those of the film's equilibria with its two neighbouring solids. In rev-vdW-DF2's tests of this slab with Cl, CO and an adatom, a finer k-mesh than the energies' moved an energy of adsorption by up to 0.01 eV (0.8%), a wider cell (where the site was the same) by 0.009 eV (0.7%), and more held layers by 0.03 eV (2.3%), where the percentages are of those energies' mean size.", "method": "Plane-wave PAW DFT in our DFT code. rev-vdW-DF2 made the structures and vibrations, from starts that learned potentials proposed, and r²SCAN+rVV10, optB88-vdW and RPBE are single points on those structures. optB88-vdW is close kin to rev-vdW-DF2, so their agreement shows little. RPBE has no dispersion, so it binds large fragments too weakly, to the slab and to each other. A star marks what is adsorbed. Energies are electronic, with no zero-point energy unless they say so. PET-MAD ran with D3 dispersion. The slab is Ni56Si64, with its lowest 68 atoms held, in a cell of 1.54 nm² by 30 Å, with a dipole correction. Its k-mesh is 2×2 shifted for structures and 3×3 shifted for energies, which are extrapolated from a Gaussian smearing of 0.2 eV. Each energy had a search for lower electronic states. rev-vdW-DF2's also tested for a magnet, and the other methods have spin only where it found one. In a bond or a structure the slab's atoms are marked (s) and the layer's (l), and z is from the slab's highest atom under the layer alone. Atoms count as bonded within 1.22 times the sum of their covalent radii plus 0.1 Å, and hollows of different stacking aren't told apart. Wavenumbers are with the slab held still, so by the reduced mass the stretch of a bond to one of its atoms is too low, by up to about half where that atom is much the lighter. The layer is held still too, so the stretch of a heavy atom's bond to one of its light atoms can be several times too low. The layer's copies are spectators, and whatever the equation names is added to them. Every structure has that same count, which stay whole on the slab but are arranged anew, and its energy is taken against the layer alone, as its own search arranged it, which needn't be the lowest way. What is added can squeeze the spectators into the rest of a small cell, which can cost more than on a wide face at this coverage. Only a metal atom that is added, bare or in a complex, may bond to spectators, and not if one of its ligands is their like. Any other bond to one counts as another species, and so as another step. Whether such a layer would form, or last at a process's temperature, isn't tested here.", "the_layer_alone_in_rev-vdW-DF2": {"copies_by_their_bonds": {"N to 1 Si": 4}}, "known_errors": ["Against 9 binding energies of H, O and small molecules on Ru, Rh and Ir, derived from measurements, the mean absolute error was 0.33 eV (29% of the mean size) in rev-vdW-DF2, 0.49 (43%) in r²SCAN+rVV10, 0.33 (29%) in optB88-vdW and 0.29 (25%) in RPBE. In rev-vdW-DF2, all of them were too strong. RPBE's error is mostly that of NH₃ and two alkanes, which it binds too weakly or not at all. In rev-vdW-DF2, 7 differences between them of over 0.2 eV (0.61 on average) were 25% off, and 100% had the right sign. So rev-vdW-DF2 missed our pass mark (0.2 eV and 25%, with differences under 50% off and 85% right in sign). Trends between faces are barely tested. No measured case had a halogen, a precursor or a large ligand, or was on Mo or a compound.", "In all 26 whole reactions that were checked against tabulated enthalpies (of metal halides, carbonyls and RuO₄), all four methods put the way from the gaseous precursor to the film too far uphill, by a mean 1.6 to 1.9 eV a molecule (47% to 57% of the mean size). Their spread doesn't show this error, and how it's shared among the steps is unknown.", "That check is of clean faces. Among spectators only two values were checked, water's binding among O on Ru and CO's barrier to burning among O on Rh (with 0.44 of a layer, against the measured 0.5), and the mean absolute error was 0.18 eV (20% of the mean size) in rev-vdW-DF2, 0.33 (37%) in r²SCAN+rVV10, 0.18 (21%) in optB88-vdW and 0.27 (30%) in RPBE. These are too few for a pass.", "A lower arrangement may exist. A fragment that is no step's reactant has seldom had such a start.", "Of 161 random states and tops on covered faces, a search twice as long from another seed found one lower by over 0.1 eV for 29 (18%), by 1.12 eV at most, and only a higher one for 25. It found one for 1 of the 2 that had none.", "In 14 random cases with no spin in the narrower cells, VASP's r²SCAN+rVV10 gave the saddles' heights over their two ends within 0.008 eV of this program's on average (1.0% of their mean size), and 0.04 eV at worst."], "search": "The learned potential PET-MAD relaxed 56 starts, and then 32 changes to the lowest. The starts brought the free molecule down onto the layer or into a hole in it, or took its poses from the clean face, so a lower form may lie behind a barrier. Another learned potential relaxed the lowest again. DFT relaxed 4 of the proposed structures.", "reaction": "Ni(PF3)4(g) → Ni(PF3)4*", "its_energy_eV": {"covered": {"rev-vdW-DF2": -0.48, "r²SCAN+rVV10": -0.58, "optB88-vdW": -0.75, "RPBE": 0.4, "range": "1.15 eV, 208% of their mean size (0.27 eV without RPBE)", "signs": "differ, but only by RPBE's"}, "clean": {"rev-vdW-DF2": -0.53, "r²SCAN+rVV10": -0.63, "optB88-vdW": -0.73, "RPBE": 0.25}}, "rise_from_the_clean_face_eV": {"rev-vdW-DF2": 0.05, "r²SCAN+rVV10": 0.05, "optB88-vdW": -0.01, "RPBE": 0.15, "range": "0.16 eV, of values near zero (0.06 eV without RPBE)", "signs": "too near zero to tell"}, "in_rev-vdW-DF2": {"bonded": "it lies clear of the slab", "bonded_on_the_clean_face": "no bond to the slab", "bonds_to_the_slab_Å": "none, and the nearest contact is 3.55 Å", "own_bonds_Å": {"Ni1–P3": 2.1, "F2–P3": 1.58, "P3–F4": 1.58, "P3–F5": 1.58, "Ni1–P7": 2.1, "F6–P7": 1.58, "P7–F8": 1.57, "P7–F9": 1.58, "Ni1–P11": 2.1, "F10–P11": 1.58, "P11–F12": 1.58, "P11–F13": 1.58, "Ni1–P15": 2.1, "F14–P15": 1.58, "P15–F16": 1.57, "P15–F17": 1.58}, "bader_charge_e": -0.07, "bader_charges_e": {"Ni1": -0.01, "F2": -0.79, "P3": 2.37, "F4": -0.79, "F5": -0.79, "F6": -0.8, "P7": 2.36, "F8": -0.8, "F9": -0.8, "F10": -0.79, "P11": 2.38, "F12": -0.79, "F13": -0.79, "F14": -0.8, "P15": 2.36, "F16": -0.8, "F17": -0.8}, "work_function_eV": {"the_layer_alone": 3.89, "with_it": 4.03}, "wavenumbers_cm-1": "12 13 14 16 24 25 28 33 39 43 48 52 55 57 62 153 154 155 188 202 203 203 205 206 311 313 316 337 338 339 354 356 359 360 361 479 483 485 497 793 800 801 810 817 824 830 832 837 843 851 895", "to_the_nearest_spectators_Å": ["F6–H(l) 2.59", "F14–H(l) 2.63", "P15–H(l) 3.00"], "structure_Å": "Ni1 0.00 0.00 5.63; F2 -2.23 0.66 7.80; P3 -1.74 -0.39 6.73; F4 -1.82 -1.68 7.63; F5 -3.11 -0.58 5.96; F6 1.89 -2.31 4.55; P7 0.45 -1.67 4.44; F8 0.34 -1.60 2.88; F9 -0.38 -3.01 4.66; F10 1.53 1.52 7.97; P11 1.59 0.32 6.95; F12 1.99 -0.82 7.98; F13 3.03 0.60 6.37; F14 -1.74 2.36 4.40; P15 -0.29 1.74 4.50; F16 0.07 1.77 2.97; F17 0.47 3.06 4.93; H(l) 3.95 -2.89 3.08; H(l) -3.95 3.46 3.48; H(l) -2.12 -0.29 3.27"}, "run_times": ["a search for a fragment's layers with the learned potential PET-MAD (228 atoms): 10,190 s on 16 vCPUs (Intel Xeon).", "anneals by molecular dynamics, and relaxations with a learned potential, and not DFT (156 atoms): 132 s on one shared H100.", "relaxations with a learned potential, and not DFT, 2 runs (156 to 173 atoms): 2 to 4 s each on one shared H100.", "rev-vdW-DF2 relaxation of a slab in our DFT code, 8 runs (156 to 173 atoms): 321 to 2,168 s each on 16 vCPUs (AMD EPYC, Intel Xeon).", "rev-vdW-DF2 single point on a slab in our DFT code, with a search for lower electronic states, 3 runs (156 atoms): 67 to 1,581 s each on 16 vCPUs (Intel Xeon).", "a search for a fragment's poses with the learned potential PET-MAD (137 atoms): 1,362 s on 16 vCPUs (AMD EPYC).", "a search for a fragment's poses among spectators with the learned potential PET-MAD (173 atoms): 875 s on 16 vCPUs (AMD EPYC).", "r²SCAN+rVV10 single point on a slab in our DFT code, with a search for lower electronic states, 2 runs (156 to 173 atoms): 455 to 662 s each on 16 vCPUs (Intel Xeon).", "optB88-vdW single point on a slab in our DFT code, with a search for lower electronic states, 2 runs (156 to 173 atoms): 155 to 302 s each on 16 vCPUs (Intel Xeon).", "RPBE single point on a slab in our DFT code, with a search for lower electronic states, 2 runs (156 to 173 atoms): 107 to 119 s each on 16 vCPUs (AMD EPYC, Intel Xeon).", "a run of our DFT code that needed more memory (173 atoms): 318 s on 16 vCPUs (AMD EPYC).", "rev-vdW-DF2 single point on a slab in our DFT code, with a search for lower electronic states (173 atoms): 784 s on 32 vCPUs (AMD EPYC).", "rev-vdW-DF2 force constants of an adsorbate by finite differences in our DFT code, 3 runs (173 atoms): 1,058 to 2,796 s each on 16 vCPUs (AMD EPYC, Intel Xeon)."]}